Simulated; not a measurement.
{"formula": "TlCaFeCl5", "space_group": "C2/c", "property": "Bader charges", "method": {"name": "r²SCAN+U+rVV10 (U = 2.5 eV on Fe), with Bader's analysis of the density", "program": "our DFT code", "known_error": "In our tests on over 100 crystals, our DFT code's and VASP's mean charges of an element differed by 0.01 e in the median, and by about 0.3 e at most, in perchlorates, where our DFT code's match a calculation with all the electrons."}, "notes": ["A Bader charge is not an oxidation state: in a salt it's usually smaller, and in an alloy it also counts how the atoms share the space.", "Our own script averages the atoms' charges, and gives any maximum of the density on a bond between two like atoms of a non-metal or metalloid to those atoms.", "The values leave out spin–orbit coupling.", "The remaining notes are on the crystal's structure and ground state.", "In our tests on five chlorides and bromides, the gap in r²SCAN with a U was up to 1.5 eV too narrow.", "r²SCAN+U+rVV10 can choose the wrong magnetic order, or give one to a crystal that really has none."], "caution": "The crystal's structure or ground state is in some doubt; see the notes after the results.", "structure": {"cell": {"a": 8.68, "b": 11.884, "c": 9.567, "beta": 111.66}, "sites": [["Tl", "4e", 0, 0.3455, 0.25], ["Ca", "4a", 0, 0, 0], ["Fe", "4e", 0, 0.6799, 0.25], ["Cl", "4e", 0, 0.0904, 0.25], ["Cl", "8f", 0.1187, 0.2089, 0.6166], ["Cl", "8f", 0.1783, 0.4288, 0.9464]], "relaxed_in": "r²SCAN+U+rVV10 (U = 2.5 eV on Fe)", "starting_structure": "a calculated one from the Alexandria database"}, "values": {"mean_charges_e": {"Tl": 0.79, "Ca": 1.6, "Fe": 1.34, "Cl": -0.75}, "mean_basin_volumes_Å3": {"Tl": 32.4, "Ca": 13.1, "Fe": 13.8, "Cl": 33.9}}, "ground_state": {"method": "r²SCAN+U+rVV10", "program": "our DFT code", "energy_above_hull_meV_per_atom": 65, "magnetic_order": "antiferromagnetic", "kind_of_order_is_decided_in_this_method": false}, "notes_on_the_results": {"notes": ["The remaining notes are on the crystal's structure and ground state.", "The magnetic order is undecided, since the lowest states are too close to rank with confidence.", "The gap depends on the order: in r²SCAN+U+rVV10 and on the same k-points, another state, with a net moment of 4.0 μB per formula unit, has a gap that is 0.08 eV narrower."]}, "run_times": {"this_property": ["Our DFT code, r²SCAN+U+rVV10 single point with Bader charges (16 atoms, 100 k-points, spin-polarised): 2.0 min on 16 vCPUs (Intel Xeon)."]}}